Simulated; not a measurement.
{"material": "amorphous SiO₂/largely crystalline HfO₂ with an oxide layer of 75% Ta and 25% Be", "family": "dipole layers between amorphous silica and largely crystalline hafnia", "design": {"dopant": "Ta", "codopant": "Be", "share": 25}, "added_cations_1e14_per_cm2": {"Be": 1.81, "Ta": 5.44}, "method": "Learned potentials made this structure. NEP89 quenched the two films, and PET-MAD relaxed them, and then, with every mass set to 25 u, melted the middle of the stack at 5000 K, held it at 3200 K for 4.5 ps, cooled it to 1400 K in 9 ps and then to 100 K, and relaxed it. r²SCAN at 500 eV (PAW, Γ point, dipole correction) then relaxed it for up to 12 steps, towards 0.12 eV/Å. Atoms tagged 0 stayed where the potentials put them, and those tagged 2 moved as one body. The undoped stacks' and crystalline oxides' values were calculated beforehand in the DFT code, with the same PAW files. A threshold shift is the vacuum step of a blank, which is the same stack with a layer of HfO₂, less this stack's.", "check_against_measurements": "This method missed its check: for six elements, differences between mean shifts were 0.32 V off, where 0.25 was allowed and predicting no change gives 0.44. That supports a large change's direction, and not its size. The other quantities are unchecked. No measured shift was compared for Be.", "limits": "There is no silicon channel, gate metal or fixed charge, and the layer was put at the interface by hand. The potentials have no explicit long-range electrostatics. PET-MAD's energies favour large dipoles more than r²SCAN's do, so it probably exaggerates differences between layers. The slab's free faces can set its gap. The melt's height is fixed by an assumed volume for each oxide, which the added thickness mostly repeats.", "note": "This is one small glass. Its step scatters from glass to glass by 0.6 to 1.2 V, depending on the layer, so only the mean of many is a prediction. A state's shares are as the DFT code divides it among the atoms, and another division would give other shares.", "zero_of_the_shifts": "The blank only adds HfO₂ to HfO₂, which should shift nothing, yet its vacuum step lies 0.26 ± 0.05 V from that of the stack with no layer, for an unknown cause. So the zero of these shifts is unsure by about that much, and those from the blank were mostly more negative than the measured ones. This layer's mean shift is negative from the blank and positive from the stack with no layer, so the calculation doesn't show which way it moves a threshold.", "threshold_shift_of_all_cells_V": {"mean": -0.051, "standard_error": 0.069, "cells": 128, "mean_from_the_stack_with_no_layer": 0.214}, "r2SCAN": {"vacuum_step_hafnia_less_silica_eV": -1.466, "slab_gap_eV": 3.452, "highest_filled_state_shares": {"Si": 0.03, "O": 0.94, "Hf": 0.0, "Ta": 0.0, "Be": 0.02}, "lowest_empty_state_shares": {"Si": 0.0, "O": 0.33, "Hf": 0.04, "Ta": 0.62, "Be": 0.0}, "threshold_shift_V": -0.16, "largest_force_left_eV_per_angstrom": 0.097, "dopants": {"Be": {"effective_coordination_number": 3.28, "oxygen_bond_angstrom": 1.571, "share_of_its_oxygens_on_Si": 0.33, "share_of_its_oxygens_on_Hf": 0.5}, "Ta": {"effective_coordination_number": 5.08, "oxygen_bond_angstrom": 1.937, "share_of_its_oxygens_on_Si": 0.23, "share_of_its_oxygens_on_Hf": 0.54}}, "Si_O_Si_bridges": 44, "oxygens_on_one_Si": 8, "O_O_bonds": 0}, "structure_from_the_learned_potentials": {"cell_angstrom": [10.5, 10.5, 29.0], "elements": "Si Si O O Si O O Si O Si Si Si O O O O Si Si O O O O Si O O O O O Si O Si O O O O O Si O Si O Si O O O O O O O O O Si O Si Si Si Si O Si O O O O O Si Si O O O O O O Si O O O O O O Hf O O O O O Hf O O Hf O Hf O O Hf O O O Hf Hf O Hf Hf O O Hf O O O O Hf Hf O Hf Hf Hf O O O O Hf O O O O O O O Hf O Hf Hf O O Hf O O O O Hf Hf Hf O Hf O O O O O O O O Ta Be O Ta O O Ta O Be Ta O Ta Ta O O O O O O", "tags": "1001111011100101110100101010010110101001110001111110100011100001001110101122122121122222211111211212222112122221212111122211111121222121212111221111111111111111111111111", "positions_angstrom": [[8.172, 2.404, 11.473], [10.06, 7.42, 6.204], [2.42, 7.739, 7.342], [3.703, 8.165, 9.671], [0.718, 10.127, 13.516], [0.634, 3.44, 9.377], [6.134, 5.503, 10.211], [6.4, 3.985, 6.75], [5.575, 10.336, 10.511], [2.45, 1.505, 11.852], [6.623, 9.537, 14.358], [7.18, 6.887, 5.898], [9.618, 8.591, 7.256], [4.042, 1.307, 12.098], [2.889, 2.609, 8.267], [0.618, 9.362, 9.58], [0.494, 3.509, 10.993], [7.407, 4.717, 9.525], [6.654, 5.325, 5.808], [0.14, 5.026, 11.44], [2.307, 5.9, 5.547], [6.117, 7.909, 5.167], [4.783, 5.152, 11.043], [0.992, 3.598, 6.741], [4.005, 4.228, 9.963], [8.722, 7.001, 5.338], [9.844, 7.536, 10.94], [6.251, 1.048, 8.314], [8.091, 9.01, 7.621], [4.771, 4.427, 12.536], [3.432, 8.661, 8.193], [2.068, 0.759, 10.478], [1.742, 0.82, 13.139], [0.709, 1.144, 8.188], [7.534, 3.379, 10.364], [4.889, 4.062, 7.32], [9.375, 6.037, 11.21], [2.571, 5.163, 8.021], [4.986, 8.916, 5.792], [1.838, 7.96, 11.484], [1.535, 0.099, 9.101], [10.471, 9.713, 12.151], [0.806, 8.001, 5.3], [0.138, 6.085, 6.965], [6.625, 2.439, 6.169], [6.092, 0.017, 13.171], [7.826, 0.983, 10.746], [8.403, 6.029, 12.508], [9.816, 2.512, 11.494], [8.675, 5.652, 9.805], [3.422, 7.956, 11.232], [2.778, 10.134, 8.185], [0.449, 8.657, 11.026], [1.266, 2.675, 8.076], [3.678, 4.028, 8.387], [6.469, 0.862, 6.69], [4.046, 6.511, 11.54], [4.97, 10.462, 11.999], [7.597, 2.749, 12.899], [7.447, 4.266, 7.95], [7.717, 10.283, 6.634], [4.834, 8.659, 7.398], [3.55, 8.438, 5.106], [6.872, 0.275, 9.65], [1.484, 5.181, 6.795], [7.299, 7.582, 7.384], [2.539, 6.099, 14.25], [7.751, 9.511, 9.113], [7.548, 10.305, 15.489], [5.354, 0.035, 5.765], [4.075, 9.108, 12.162], [2.321, 7.546, 5.728], [0.363, 9.298, 19.186], [2.45, 1.034, 20.306], [3.682, 4.33, 23.843], [6.128, 7.824, 23.891], [5.285, 8.993, 17.896], [6.448, 6.072, 22.079], [7.564, 0.824, 22.359], [1.173, 5.984, 16.746], [3.727, 6.069, 21.883], [1.433, 8.852, 14.178], [0.642, 2.684, 15.02], [8.981, 9.572, 21.882], [7.565, 4.323, 22.365], [8.935, 7.824, 23.84], [3.681, 0.825, 23.834], [2.316, 7.821, 22.361], [6.123, 0.82, 23.884], [1.4, 4.73, 18.528], [2.311, 2.717, 17.904], [0.606, 0.879, 16.958], [8.933, 9.778, 19.771], [0.451, 6.439, 19.258], [8.929, 0.826, 23.835], [5.596, 6.022, 18.016], [1.7, 7.844, 18.313], [10.229, 6.072, 23.468], [8.511, 2.244, 15.254], [2.316, 4.323, 22.365], [4.981, 9.57, 23.462], [6.446, 2.574, 22.077], [1.201, 9.573, 22.081], [9.471, 10.077, 16.506], [10.078, 1.152, 19.768], [6.127, 4.319, 23.894], [3.261, 3.363, 15.172], [8.975, 2.577, 21.883], [4.978, 6.07, 23.47], [2.313, 0.824, 22.363], [3.726, 2.58, 21.884], [9.099, 5.776, 19.757], [7.568, 7.822, 22.364], [6.735, 4.984, 16.642], [1.197, 6.071, 22.074], [0.325, 8.538, 16.673], [8.326, 9.063, 17.93], [8.103, 7.779, 20.106], [8.532, 2.519, 19.434], [8.933, 4.33, 23.84], [3.729, 9.57, 21.878], [1.196, 2.572, 22.073], [4.929, 0.865, 19.689], [7.314, 6.993, 16.051], [2.394, 4.192, 20.196], [10.065, 3.955, 18.998], [1.214, 0.59, 18.86], [7.656, 0.785, 20.239], [10.228, 9.571, 23.47], [4.388, 5.993, 19.76], [0.878, 7.82, 23.89], [0.872, 0.824, 23.892], [4.978, 2.572, 23.469], [2.738, 8.004, 20.145], [0.876, 4.32, 23.891], [5.359, 0.811, 16.721], [3.685, 7.823, 23.833], [4.285, 9.464, 19.803], [10.227, 2.573, 23.467], [6.863, 7.625, 18.29], [7.852, 4.259, 20.302], [3.907, 2.539, 19.843], [6.452, 9.571, 22.071], [8.975, 6.074, 21.882], [1.891, 3.033, 11.733], [8.518, 1.079, 17.661], [6.258, 3.161, 15.459], [10.048, 6.944, 14.634], [7.19, 3.172, 17.826], [7.458, 8.31, 13.743], [7.013, 1.728, 16.472], [9.882, 1.847, 14.771], [8.111, 5.935, 18.096], [2.054, 2.108, 16.031], [2.938, 6.11, 18.438], [2.871, 9.809, 18.259], [3.926, 4.841, 14.217], [2.874, 8.107, 16.406], [7.613, 3.277, 14.341], [1.358, 7.287, 15.346], [10.116, 0.262, 14.56], [4.174, 9.688, 16.495], [8.254, 6.64, 14.355], [5.149, 5.537, 15.31], [5.472, 7.754, 19.987], [5.228, 9.051, 15.09], [5.032, 4.124, 19.829], [7.949, 4.822, 14.876], [2.955, 0.518, 15.69]]}, "structure_after_r2SCAN": {"cell_angstrom": [10.5, 10.5, 29.0], "elements": "Si Si O O Si O O Si O Si Si Si O O O O Si Si O O O O Si O O O O O Si O Si O O O O O Si O Si O Si O O O O O O O O O Si O Si Si Si Si O Si O O O O O Si Si O O O O O O Si O O O O O O Hf O O O O O Hf O O Hf O Hf O O Hf O O O Hf Hf O Hf Hf O O Hf O O O O Hf Hf O Hf Hf Hf O O O O Hf O O O O O O O Hf O Hf Hf O O Hf O O O O Hf Hf Hf O Hf O O O O O O O O Ta Be O Ta O O Ta O Be Ta O Ta Ta O O O O O O", "tags": "1001111011100101110100101010010110101001110001111110100011100001001110101122122121122222211111211212222112122221212111122211111121222121212111221111111111111111111111111", "positions_angstrom": [[8.16, 2.342, 11.421], [10.06, 7.42, 6.204], [2.42, 7.739, 7.342], [3.753, 8.125, 9.642], [0.787, 9.926, 13.432], [0.669, 3.418, 9.398], [6.219, 5.515, 10.184], [6.4, 3.985, 6.75], [5.579, 10.31, 10.492], [2.476, 1.401, 11.856], [6.709, 9.292, 14.241], [7.18, 6.887, 5.898], [9.618, 8.591, 7.256], [4.07, 1.23, 12.109], [2.889, 2.609, 8.267], [0.629, 9.294, 9.501], [0.538, 3.462, 11.012], [7.45, 4.658, 9.521], [6.654, 5.325, 5.808], [0.276, 4.999, 11.46], [2.307, 5.9, 5.547], [6.117, 7.909, 5.167], [4.873, 5.13, 11.005], [0.992, 3.598, 6.741], [4.052, 4.236, 9.94], [8.722, 7.001, 5.338], [9.835, 7.443, 10.871], [6.251, 1.048, 8.314], [8.091, 9.01, 7.621], [4.894, 4.33, 12.442], [3.432, 8.661, 8.193], [2.059, 0.68, 10.483], [1.795, 0.67, 13.141], [0.709, 1.144, 8.188], [7.457, 3.297, 10.332], [4.889, 4.062, 7.32], [9.461, 5.92, 11.162], [2.571, 5.163, 8.021], [4.986, 8.916, 5.792], [1.85, 7.814, 11.362], [1.519, 0.073, 9.085], [10.54, 9.613, 12.047], [0.806, 8.001, 5.3], [0.138, 6.085, 6.965], [6.625, 2.439, 6.169], [6.143, -0.166, 13.121], [7.889, 0.918, 10.684], [8.43, 5.813, 12.401], [9.797, 2.533, 11.481], [8.817, 5.45, 9.761], [3.442, 7.88, 11.189], [2.778, 10.134, 8.185], [0.471, 8.541, 10.922], [1.266, 2.675, 8.076], [3.678, 4.028, 8.387], [6.469, 0.862, 6.69], [4.132, 6.473, 11.523], [4.985, 10.376, 11.985], [7.518, 2.596, 12.828], [7.447, 4.266, 7.95], [7.717, 10.283, 6.634], [4.834, 8.659, 7.398], [3.55, 8.438, 5.106], [6.871, 0.246, 9.631], [1.484, 5.181, 6.795], [7.299, 7.582, 7.384], [2.61, 5.841, 14.107], [7.73, 9.469, 9.11], [7.649, 10.032, 15.376], [5.354, 0.035, 5.765], [4.035, 9.059, 12.122], [2.321, 7.546, 5.728], [0.556, 8.957, 19.064], [2.65, 0.671, 20.139], [3.881, 3.98, 23.683], [6.326, 7.474, 23.73], [5.434, 8.686, 17.748], [6.646, 5.722, 21.918], [7.763, 0.474, 22.198], [1.282, 5.703, 16.591], [3.925, 5.719, 21.722], [1.478, 8.621, 14.051], [0.684, 2.443, 15.003], [9.18, 9.222, 21.722], [7.763, 3.973, 22.204], [9.134, 7.475, 23.679], [3.88, 0.475, 23.674], [2.514, 7.471, 22.2], [6.321, 0.47, 23.723], [1.553, 4.387, 18.34], [2.463, 2.386, 17.703], [0.766, 0.513, 16.806], [9.143, 9.426, 19.644], [0.617, 6.085, 19.111], [9.127, 0.476, 23.675], [5.725, 5.734, 17.902], [1.838, 7.485, 18.153], [10.428, 5.722, 23.307], [8.555, 2.002, 15.093], [2.514, 3.974, 22.204], [5.179, 9.22, 23.302], [6.645, 2.224, 21.916], [1.4, 9.223, 21.92], [9.593, 9.774, 16.378], [10.258, 0.804, 19.577], [6.325, 3.969, 23.734], [3.328, 3.052, 14.962], [9.173, 2.228, 21.722], [5.176, 5.721, 23.31], [2.511, 0.474, 22.203], [3.924, 2.23, 21.724], [9.255, 5.433, 19.587], [7.766, 7.472, 22.204], [6.837, 4.691, 16.539], [1.395, 5.722, 21.913], [0.444, 8.226, 16.561], [8.471, 8.779, 17.815], [8.285, 7.426, 19.959], [8.708, 2.181, 19.258], [9.132, 3.98, 23.68], [3.927, 9.22, 21.718], [1.394, 2.223, 21.913], [5.12, 0.543, 19.528], [7.388, 6.749, 15.95], [2.55, 3.86, 20.017], [10.217, 3.618, 18.804], [1.399, 0.25, 18.693], [7.859, 0.438, 20.082], [10.426, 9.222, 23.309], [4.512, 5.692, 19.602], [1.076, 7.47, 23.73], [1.07, 0.474, 23.732], [5.176, 2.223, 23.309], [2.932, 7.625, 19.976], [1.074, 3.97, 23.73], [5.464, 0.501, 16.569], [3.883, 7.473, 23.672], [4.448, 9.149, 19.645], [10.425, 2.223, 23.307], [7.011, 7.328, 18.162], [8.035, 3.913, 20.145], [4.09, 2.214, 19.682], [6.65, 9.221, 21.91], [9.173, 5.724, 21.722], [1.907, 2.926, 11.766], [8.681, 0.813, 17.473], [6.314, 2.898, 15.393], [10.109, 6.701, 14.511], [7.317, 2.861, 17.713], [7.56, 8.086, 13.609], [7.112, 1.441, 16.344], [9.945, 1.609, 14.696], [8.244, 5.62, 17.941], [2.167, 1.782, 15.851], [3.088, 5.762, 18.236], [3.028, 9.46, 18.098], [4.005, 4.594, 14.116], [2.99, 7.797, 16.219], [7.64, 3.055, 14.267], [1.442, 7.019, 15.198], [10.167, 0.028, 14.465], [4.29, 9.37, 16.354], [8.317, 6.404, 14.249], [5.203, 5.262, 15.255], [5.636, 7.447, 19.856], [5.338, 8.727, 14.944], [5.174, 3.816, 19.68], [8.011, 4.58, 14.77], [3.084, 0.18, 15.532]]}, "run_times": ["melt and quench of 2 cells with the learned potential PET-MAD, 64 runs (169 atoms): 2,091 to 5,476 s each on 4 vCPUs (AMD EPYC, Intel Xeon).", "r²SCAN relaxation, 128 runs (169 atoms): 141 to 1,250 s each on 16 vCPUs (AMD EPYC, Intel Xeon).", "HSE06 single point, 4 runs (169 atoms): 439 to 1,078 s each on 16 vCPUs (AMD EPYC, Intel Xeon)."]}